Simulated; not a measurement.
{"formula": "TiV3Ru4", "space_group": "Pmmm", "property": "Bader charges", "method": {"name": "r²SCAN, with Bader's analysis of the density", "program": "our DFT code", "known_error": "In our tests on over 100 crystals, our DFT code's and VASP's mean charges of an element differed by 0.01 e in the median, and by about 0.3 e at most, in perchlorates, where our DFT code's match a calculation with all the electrons."}, "notes": ["Sites are numbered by element in the order of the structure's list, and are given only where an element's atoms differ by 0.05 e or more.", "A Bader charge is not an oxidation state: in a salt it's usually smaller, and in an alloy it also counts how the atoms share the space.", "Our own script averages the atoms' charges, and gives any maximum of the density on a bond between two like atoms of a non-metal or metalloid to those atoms.", "Electrons between the atoms, as in an electride, count as an atom's unless the density has a maximum there.", "The remaining notes are on the crystal's structure and ground state.", "r²SCAN can give a metal moments that are too large, or that the real one lacks, and can choose the wrong order."], "structure": {"cell": {"a": 3.014, "b": 4.256, "c": 8.526}, "sites": [["Ti", "1a", 0, 0, 0], ["V", "1c", 0, 0, 0.5], ["V", "2r", 0, 0.5, 0.2546], ["Ru", "1f", 0.5, 0.5, 0], ["Ru", "1h", 0.5, 0.5, 0.5], ["Ru", "2s", 0.5, 0, 0.2516]], "relaxed_in": "r²SCAN", "starting_structure": "a calculated one from the Alexandria database"}, "values": {"mean_charges_e": {"Ti": 1.45, "V": 1.11, "Ru": -1.19}, "charges_of_unlike_sites_e": {"Ru1": -1.24, "Ru2": -1.14, "Ru3": -1.2}, "mean_basin_volumes_Å3": {"Ti": 8.8, "V": 9.4, "Ru": 18.1}}, "ground_state": {"method": "r²SCAN", "program": "our DFT code", "energy_above_hull_meV_per_atom": 26, "magnetic_order": "ferromagnetic"}, "run_times": {"this_property": ["Our DFT code, r²SCAN single point with Bader charges (8 atoms, 768 k-points, spin-polarised): 35 s on 16 vCPUs (AMD EPYC)."]}}